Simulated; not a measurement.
{"formula": "Li2NiCoF6", "space_group": "R3", "property": "relaxed structure and formation energy", "method": {"name": "r²SCAN+U (U = 2.4 eV on Ni and 2.3 eV on Co)", "program": "dft", "known_error": "On oxides and halides with a U in our tests, it missed measured formation enthalpies by 0.03 eV per atom and volumes by 1% on average. Its competing phases and elements may have used any of our builds. Put on one zero, their energies agreed within 0.13 meV per atom in nine of ten, but about one magnetic run in fifty ended in another state."}, "notes": ["A learned potential took the relaxation's first steps, and DFT finished it. No distortion of lower symmetry was looked for, except any that an order of spins or orbitals brings, so the crystal may be unstable against one.", "The hull is built from a list of measured and predicted phases of these elements, in the same method. Most of those were relaxed by a learned potential and then loosely by DFT, which in a few left the potential's cell as it was.", "The energies of the metals with a U, and of O₂, F₂ and Cl₂, each have a shift that is fitted to measured formation enthalpies.", "In our tests on fluorides of Cr and Co, the method favoured the metal's higher valence by about 0.2 eV per metal atom, which bears on the energy above the hull.", "A label such as Li1 counts that element's sites, in the structure's order.", "The formation energy is relative to bcc Li, Ni's fitted energy, Co's fitted energy and F₂'s fitted energy.", "Our list of phases has no other structure of this formula, so none was compared.", "In our tests on five chlorides and bromides, the gap in r²SCAN with a U was up to 1.5 eV too narrow. We have tested no fluoride, whose gap may be several eV too narrow.", "r²SCAN+U can choose the wrong magnetic order, or give one to a crystal that really has none."], "caution": "Some of these results are doubtful; see the notes after them.", "structure": {"cell": {"a": 5.066, "c": 13.758}, "sites": [["Li", "3a", 0, 0, 0], ["Li", "3a", 0, 0, 0.4979], ["Ni", "3a", 0, 0, 0.7031], ["Co", "3a", 0, 0, 0.2065], ["F", "9b", 0.0228, 0.6702, 0.7755], ["F", "9b", 0.0234, 0.3608, 0.2761]], "relaxed_in": "r²SCAN+U (U = 2.4 eV on Ni and 2.3 eV on Co)", "before_relaxation": {"source": "a calculated one from the Alexandria database", "space_group": "R3", "cell": {"a": 5.139, "c": 13.963}, "sites": [["Li", "3a", 0, 0, 0], ["Li", "3a", 0, 0, 0.4984], ["Ni", "3a", 0, 0, 0.7034], ["Co", "3a", 0, 0, 0.2059], ["F", "9b", 0.0264, 0.6743, 0.7759], ["F", "9b", 0.027, 0.3584, 0.2766]]}}, "values": {"formation_energy_eV_per_atom": -2.66, "energy_above_hull_meV_per_atom": 14, "band_gap_eV": 4.0, "gap_is_direct": false, "least_direct_gap_eV": 4.02, "density_g_per_cm3": 4.0, "volume_Å3_per_atom": 10.19, "magnetic_order": "ferrimagnetic", "kind_of_order_is_decided_in_this_method": true, "net_moment_μB_per_formula_unit": 1.0, "dimensions_of_bonding": 3, "is_polar": true, "nearest_neighbours_Å": {"Li–F": 1.91, "Ni–F": 2.0, "Co–F": 2.01}, "neighbours": {"Li1": "6 F (3 at 1.91 and 3 at 2.18 Å) [LiF₆ octahedron, uneven bonds, angles 78 to 104°]", "Li2": "6 F (3 at 1.92 and 3 at 2.19 Å) [LiF₆ octahedron, uneven bonds, angles 76 to 105°]", "Ni": "6 F (3 at 2.00 and 3 at 2.02 Å) [NiF₆ octahedron, angles 84 to 97°]", "Co": "6 F (3 at 2.01 and 3 at 2.08 Å) [CoF₆ octahedron, angles 83 to 99°]", "F1": "2 Li at 1.92 and 2.18 Å, 1 Ni at 2.00 Å and 1 Co at 2.08 Å", "F2": "2 Li at 1.91 and 2.19 Å, 1 Co at 2.01 Å and 1 Ni at 2.02 Å"}, "shortest_distances_of_other_pairs_Å": {"Li–Ni": 2.82, "Li–Co": 2.84, "Ni–Co": 3.69, "Li–Li": 3.7}, "lowest_mixture_of_other_formulas": [{"formula": "LiF", "space_group": "Fm-3m", "share_of_atoms": 0.4, "formation_energy_eV_per_atom": -3.182, "structure_is_from": "the Materials Project"}, {"formula": "CoF2", "space_group": "P4_2/mnm", "share_of_atoms": 0.3, "formation_energy_eV_per_atom": -2.363, "structure_is_from": "the Materials Project"}, {"formula": "NiF2", "space_group": "P4_2/mnm", "share_of_atoms": 0.3, "formation_energy_eV_per_atom": -2.309, "structure_is_from": "the Materials Project"}], "energy_above_that_mixture_meV_per_atom": 14}, "notes_on_the_results": {"notes": ["Through its 6 F, Li1 shares a face with 1 Co, edges with 3 Ni, and corners with 6 Li (Li–F–Li 129 to 131°) and 3 Co. Through its 6 F, Li2 shares a face with 1 Ni, edges with 3 Co, and corners with 6 Li (Li–F–Li 129 to 131°) and 3 Ni. Through its 6 F, Ni shares a face with 1 Li, edges with 3 Li, and corners with 3 Li and 6 Co. Through its 6 F, Co shares a face with 1 Li, edges with 3 Li, and corners with 3 Li and 6 Ni.", "Occupations of the d shells' natural orbitals, out of 1 for each spin, with U = 2.3 eV on Co and 2.4 eV on Ni: Ni, majority 1.00 × 5 and minority 1.00 × 3, 0.10 × 2; Co, majority 1.00 × 5 and minority 1.00 × 2, 0.09 × 2, 0.03.", "The electrons with a U may settle in several states, and this is the lowest that a search found in this cell.", "The band gap is indirect, from a point near k = (0, 0, 0.46) to a point near k = (0.29, 0.33, 0.33). Both edges of the gap belong to the minority spin. The least direct gap within one spin lies at a point near k = (0, 0, 0.46). Here k is in the reciprocal axes of the conventional cell."]}, "run_times": {"relaxation_and_ground_state": ["The learned potential PET-OMat, first guess at the structure, which DFT may not use (10 atoms): 8 s on 4 vCPUs (Intel Xeon).", "r²SCAN+U single point, 12 runs: from 9 s (10 atoms, 98 k-points, light settings) to 22 s (20 atoms, 49 k-points, spin-polarised, light settings) on 4 vCPUs (Intel Xeon), summing to 2.9 min.", "r²SCAN+U single point, 6 runs (spin-polarised): from 9 s (20 atoms, 54 k-points, light settings) to 22 s (20 atoms, 64 k-points, light settings) on 16 vCPUs (Intel Xeon), summing to 90 s.", "r²SCAN+U search for the lowest filling of the orbitals, 2 runs (10 atoms, 3×3×3 k-mesh, spin-polarised, light settings): 10 to 51 s each on 4 vCPUs (Intel Xeon).", "r²SCAN+U relaxation (10 atoms, 98 k-points, spin-polarised, 6 steps): 14 s on 16 vCPUs (Intel Xeon).", "r²SCAN+U single point with band energies, 2 runs (10 atoms, 432 k-points, spin-polarised): 11 s (bands at 92 k-points) and 12 s (bands at 30 k-points) on 16 vCPUs.", "Together these used 50 vCPU-minutes."]}}